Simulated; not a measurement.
{"material": "P4₂/mnm MoO₂(001) on Pnnm Ti₂Se(100)", "family": "joints between two conductors", "design": {"substrate": "Ti2Se", "film": "MoO2 P4_2/mnm", "fit": 1}, "method": "One abrupt interface between two stoichiometric slabs in vacuum, at 0 K, with the film strained to the substrate. Indices are on the axes of each space group's standard setting. Each crystal was relaxed beforehand in r²SCAN+rVV10 in VASP. The learned potential PET-MAD ranked its faces and endings, and with D3 chose the arrangement, and but for magnetic metals and some other magnets set the film's thinning and inner displacements and each slab's far face, which DFT holds as they are. r²SCAN+rVV10 in our DFT code (PAW, 480 eV, dipole correction) relaxed up to 6 Å on each side of the interface, and the same atoms of each slab alone, for up to three pairs of endings. The values are those of the pair with the highest work of separation less the cost of its two cuts, which is the potential's less what the bare slabs gain in DFT.", "check_against_measurements": {"summary": "The works were compared with published values for 30 pairs. The 6 pairs of solid elements, whose values rest on estimated surface energies, were 0.27 J/m² off (root mean square), but the 24 of a metal on a carbide, nitride or boride, mostly measured as liquid drops and then raised by 28% (the median by which the solid metals' calculated surface energies exceed their liquids' measured surface tensions), were 1.3 J/m² too high on average, and their differences hardly beat predicting none (1.15 against 1.26 J/m²). The work functions of 41 faces, nearly all of elements, were 0.31 eV off, and 0.11 eV too low on average. Works between other compounds, and the distance, are unchecked. About a fifth of the library was added after this comparison: most of its magnets, ordered alloys and semimetals, every crystal of over 24 atoms, and those with Pr, Nd or a noble gas.", "properties": {"work of separation": {"bar": "missed, with an error in a change of 1.18 J/m², against a bar of 0.45 and 1.44 for predicting no change", "least_change_taken_as_resolved": "1.45 J/m²"}, "contact potential": {"bar": "missed, with an error in a change of 0.41 eV, against a bar of 0.30 and 0.82 for predicting no change", "least_change_taken_as_resolved": "0.45 eV"}}}, "warnings": ["MoO₂ is taken to have no magnetic order, and so has no spin here, whether or not r²SCAN would give it a moment.", "Only those faces of Ti₂Se that have small cells were tried, so it may have one of lower energy.", "Nothing tests how far the two crystals would react in time, or whether this interface could be grown. Other faces, endings or oxygen contents can give very different values."], "caution": "Some of these results are doubtful; see the notes after them.", "substrate": {"formula": "Ti2Se", "space_group": "Pnnm", "lattice_lengths_A": [11.706, 14.487, 3.431], "face": "(100)", "cells_in_the_ending": 1, "outer_planes_before_relaxing": "TiSe, Ti at 0.5 Å, Ti₂ at 1.0 Å, TiSe at 1.3 Å", "on_the_relaxed_bare_face": "each element's outermost atom lies at a depth of 0.0 Å for Se and 0.3 Å for Ti", "bare_work_function_eV": 3.84}, "film": {"formula": "MoO2", "space_group": "P4_2/mnm", "lattice_lengths_A": [4.912, 4.912, 2.706], "face": "(001)", "cells_in_the_ending": 1, "outer_planes_before_relaxing": "MoO₂, MoO₂ at 1.4 Å, MoO₂ at 2.7 Å", "on_the_relaxed_bare_face": "each element's outermost atom lies at a depth of 0.0 Å for O and 0.3 Å for Mo", "note": "The lattice lengths are the unstrained crystal's, and the bare levels the strained film's.", "bare_work_function_eV": 4.7}, "fit": "4 cells of MoO₂(001) on 2 of Ti₂Se(100), with [110] along [001], in 99.4 Å² and 180 atoms; the film is strained by +4.3% and −1.2% in the plane and −0.6% along its normal", "values": {"work_of_separation_J_per_m2": 3.58, "shortest_distance_across_A": 1.93, "contact_potential_eV": 0.87}, "standard_errors": {}, "definitions": {"work_of_separation_J_per_m2": "The energy to part the interface into two relaxed slabs, with the film still strained.", "shortest_distance_across_A": "The shortest distance between an atom of the substrate and one of the film.", "contact_potential_eV": "The film's work function less the substrate's, on the bare faces that join."}, "search": ["the learned potential PET-MAD, with D3's dispersion, relaxed 30 placings of 3 pairs of endings, and has a work of separation of 3.51 J/m² for this one", "Ti₂Se ends, before relaxing and in one cell of its face, in TiSe, Ti at 0.5 Å, Ti₂ at 1.0 Å, TiSe at 1.3 Å", "MoO₂ ends, before relaxing and in one cell of its face, in MoO₂, MoO₂ at 1.4 Å, MoO₂ at 2.7 Å"], "other_endings": [], "bonding": "shortest distance across 1.93 Å (O–Ti, the film's atom first); contacts within 1.17 times their covalent radii and 0.7 Å of both atoms' shortest: O–Ti 18.1 per nm² at 1.93–2.09 Å, Mo–Ti 8.0 per nm² at 2.27–2.68 Å, Mo–Se 3.0 per nm² at 2.44–2.55 Å", "structure": {"cell_A": [[6.862, 0.0, 0.0], [0.0, 14.487, 0.0], [0.0, 0.0, 36.0]], "symbols": "Se Se Ti Se Ti Ti Ti Ti Se Ti Ti Se Ti Ti Ti Ti Se Ti Se Se Ti Se Ti Ti Ti Ti Se Ti Ti Se Ti Ti Ti Ti Se Ti Se Se Ti Se Ti Ti Ti Ti Se Ti Ti Se Ti Ti Ti Ti Se Ti Se Se Ti Se Ti Ti Ti Ti Se Ti Ti Se Ti Ti Ti Ti Se Ti Mo O O Mo O O Mo O O Mo O O Mo O O Mo O O Mo O O Mo O O Mo O O Mo O O Mo O O Mo O O Mo O O Mo O O Mo O O Mo O O Mo O O Mo O O Mo O O Mo O O Mo O O Mo O O Mo O O Mo O O Mo O O Mo O O Mo O O Mo O O Mo O O Mo O O Mo O O Mo O O Mo O O Mo O O Mo O O Mo O O", "substrate_atoms": 72, "positions_from_the_learned_potential_A": [[1.72, 8.29, 6.55], [6.86, 1.25, 6.88], [6.86, 9.91, 7.5], [1.71, 4.91, 7.21], [6.86, 6.78, 7.89], [0.0, 13.41, 8.25], [6.86, 3.46, 8.48], [1.72, 1.07, 8.64], [1.72, 11.49, 8.52], [1.72, 8.74, 9.19], [1.71, 5.6, 9.81], [1.71, 2.98, 10.32], [1.71, 13.32, 10.46], [6.86, 10.99, 10.5], [6.86, 1.05, 10.88], [6.86, 7.52, 11.17], [1.71, 9.43, 11.66], [6.86, 4.27, 11.71], [0.0, 13.21, 12.27], [1.73, 6.03, 12.49], [1.74, 11.5, 13.07], [0.0, 2.15, 13.16], [1.71, 0.27, 13.59], [1.74, 8.34, 13.99], [1.72, 3.85, 14.11], [6.86, 6.07, 14.33], [6.86, 10.22, 14.6], [6.86, 12.89, 14.76], [6.86, 1.55, 15.72], [6.86, 4.04, 15.95], [6.86, 7.98, 16.12], [1.61, 10.48, 16.81], [1.64, 5.71, 17.08], [1.76, 14.22, 16.72], [6.85, 12.47, 17.16], [1.77, 2.08, 18.43], [5.15, 8.29, 6.55], [3.43, 1.25, 6.88], [3.43, 9.91, 7.5], [5.14, 4.91, 7.21], [3.43, 6.78, 7.89], [3.43, 13.41, 8.25], [3.43, 3.46, 8.48], [5.15, 1.07, 8.64], [5.15, 11.49, 8.52], [5.15, 8.74, 9.19], [5.14, 5.6, 9.81], [5.14, 2.98, 10.32], [5.15, 13.32, 10.46], [3.43, 10.99, 10.5], [3.43, 1.05, 10.88], [3.43, 7.52, 11.17], [5.15, 9.43, 11.66], [3.43, 4.27, 11.71], [3.43, 13.24, 12.27], [5.13, 6.03, 12.49], [5.12, 11.5, 13.07], [3.43, 2.15, 13.16], [5.15, 0.28, 13.59], [5.12, 8.34, 13.99], [5.15, 3.84, 14.12], [3.43, 6.22, 14.44], [3.43, 10.13, 14.72], [3.43, 12.85, 14.75], [3.43, 1.71, 15.72], [3.43, 4.21, 15.92], [3.43, 8.06, 17.04], [5.23, 10.48, 16.81], [5.22, 5.71, 17.09], [5.09, 14.22, 16.72], [3.43, 12.4, 17.12], [5.08, 2.07, 18.43], [6.86, 7.19, 29.17], [5.01, 7.2, 29.45], [1.84, 7.19, 29.45], [3.43, 7.19, 28.12], [3.42, 9.21, 28.1], [3.43, 5.17, 28.1], [6.86, 7.19, 26.76], [4.94, 7.2, 26.79], [1.92, 7.18, 26.79], [3.43, 7.19, 25.57], [3.41, 9.24, 25.41], [3.45, 5.14, 25.41], [6.86, 7.2, 24.0], [4.92, 7.23, 24.0], [1.93, 7.15, 24.0], [3.43, 7.18, 22.6], [3.4, 9.18, 22.72], [3.45, 5.17, 22.69], [6.86, 7.27, 21.49], [4.95, 7.19, 21.32], [1.9, 7.15, 21.32], [3.42, 7.11, 20.1], [3.42, 9.11, 20.04], [3.44, 5.13, 20.03], [6.86, 7.55, 18.31], [4.71, 7.18, 18.38], [2.14, 7.17, 18.38], [6.86, 14.44, 29.17], [5.01, 14.44, 29.45], [1.84, 14.43, 29.45], [3.43, 14.44, 28.12], [3.42, 1.97, 28.1], [3.43, 12.42, 28.1], [6.86, 14.43, 26.76], [4.94, 14.45, 26.79], [1.92, 14.42, 26.79], [3.43, 14.43, 25.57], [3.41, 2.0, 25.41], [3.45, 12.39, 25.41], [6.86, 14.44, 24.0], [4.92, 14.48, 24.0], [1.93, 14.4, 24.0], [3.43, 14.43, 22.61], [3.4, 1.98, 22.62], [3.46, 12.4, 22.69], [6.85, 14.33, 21.49], [4.95, 14.45, 21.31], [1.9, 14.4, 21.31], [3.43, 14.17, 20.14], [3.42, 2.26, 19.69], [3.44, 12.29, 20.06], [6.86, 14.47, 18.69], [4.8, 0.11, 18.69], [2.05, 0.11, 18.7], [3.43, 10.81, 29.17], [1.58, 10.82, 29.45], [5.27, 10.81, 29.45], [6.86, 10.81, 28.12], [6.85, 12.83, 28.1], [0.0, 8.79, 28.1], [3.43, 10.81, 26.76], [1.5, 10.82, 26.79], [5.35, 10.8, 26.79], [6.86, 10.81, 25.57], [6.84, 12.87, 25.41], [0.01, 8.76, 25.41], [3.43, 10.82, 24.0], [1.49, 10.86, 24.0], [5.36, 10.77, 24.0], [6.86, 10.79, 22.61], [6.83, 12.82, 22.69], [0.02, 8.81, 22.7], [3.43, 10.77, 21.51], [1.53, 10.82, 21.34], [5.32, 10.78, 21.35], [6.86, 10.74, 20.13], [6.85, 12.89, 20.04], [0.01, 8.76, 20.06], [3.43, 10.52, 18.75], [1.41, 10.61, 18.69], [5.45, 10.6, 18.69], [3.43, 3.57, 29.17], [1.58, 3.58, 29.45], [5.27, 3.57, 29.45], [6.86, 3.57, 28.12], [6.85, 5.59, 28.1], [0.0, 1.55, 28.1], [3.43, 3.57, 26.76], [1.5, 3.58, 26.79], [5.35, 3.56, 26.79], [6.86, 3.57, 25.57], [6.84, 5.62, 25.41], [0.01, 1.52, 25.41], [3.43, 3.57, 24.0], [1.49, 3.61, 24.0], [5.36, 3.53, 24.0], [6.86, 3.61, 22.54], [6.83, 5.61, 22.68], [0.02, 1.57, 22.58], [3.43, 3.62, 21.48], [1.52, 3.68, 21.24], [5.34, 3.65, 21.24], [6.86, 4.03, 20.03], [6.85, 5.95, 19.9], [6.86, 1.95, 19.49], [3.43, 4.06, 18.33], [1.37, 4.08, 18.46], [5.48, 4.08, 18.45]], "relaxed_positions_A": [[1.72, 8.29, 6.55], [6.86, 1.25, 6.88], [6.86, 9.91, 7.5], [1.71, 4.91, 7.21], [6.86, 6.78, 7.89], [0.0, 13.41, 8.25], [6.86, 3.46, 8.48], [1.72, 1.07, 8.64], [1.72, 11.49, 8.52], [1.72, 8.74, 9.19], [1.71, 5.6, 9.81], [1.71, 2.98, 10.32], [1.71, 13.32, 10.46], [6.86, 10.99, 10.5], [6.86, 1.05, 10.88], [6.86, 7.52, 11.17], [1.71, 9.43, 11.66], [6.86, 4.27, 11.71], [-0.0, 13.19, 12.29], [1.73, 6.02, 12.49], [1.73, 11.49, 13.12], [-0.0, 2.16, 13.17], [1.72, 0.3, 13.64], [1.76, 8.33, 14.0], [1.71, 3.87, 14.15], [6.86, 6.09, 14.35], [6.86, 10.21, 14.62], [6.86, 12.9, 14.82], [6.86, 1.53, 15.78], [6.86, 4.04, 16.01], [6.86, 8.05, 16.12], [1.57, 10.49, 16.8], [1.64, 5.65, 17.23], [1.78, 14.23, 16.82], [6.86, 12.45, 17.22], [1.8, 2.04, 18.58], [5.15, 8.29, 6.55], [3.43, 1.25, 6.88], [3.43, 9.91, 7.5], [5.14, 4.91, 7.21], [3.43, 6.78, 7.89], [3.43, 13.41, 8.25], [3.43, 3.46, 8.48], [5.15, 1.07, 8.64], [5.15, 11.49, 8.52], [5.15, 8.74, 9.19], [5.14, 5.6, 9.81], [5.14, 2.98, 10.32], [5.15, 13.32, 10.46], [3.43, 10.99, 10.5], [3.43, 1.05, 10.88], [3.43, 7.52, 11.17], [5.15, 9.43, 11.66], [3.43, 4.27, 11.71], [3.43, 13.21, 12.3], [5.13, 6.02, 12.49], [5.12, 11.49, 13.12], [3.43, 2.17, 13.18], [5.14, 0.3, 13.64], [5.1, 8.33, 14.0], [5.15, 3.87, 14.15], [3.43, 6.18, 14.43], [3.43, 10.18, 14.69], [3.43, 12.83, 14.82], [3.43, 1.71, 15.8], [3.43, 4.21, 15.98], [3.43, 8.09, 17.19], [5.29, 10.48, 16.8], [5.22, 5.65, 17.23], [5.08, 14.23, 16.82], [3.43, 12.32, 17.26], [5.06, 2.04, 18.58], [6.86, 7.18, 29.24], [5.01, 7.18, 29.52], [1.84, 7.17, 29.52], [3.43, 7.18, 28.19], [3.42, 9.2, 28.17], [3.44, 5.16, 28.17], [6.86, 7.18, 26.82], [4.94, 7.19, 26.86], [1.92, 7.16, 26.86], [3.43, 7.18, 25.64], [3.41, 9.23, 25.48], [3.45, 5.13, 25.48], [6.86, 7.18, 24.07], [4.92, 7.22, 24.07], [1.93, 7.14, 24.07], [3.43, 7.17, 22.68], [3.4, 9.17, 22.82], [3.45, 5.16, 22.78], [6.86, 7.23, 21.56], [4.95, 7.18, 21.4], [1.91, 7.14, 21.4], [3.43, 7.1, 20.17], [3.42, 9.1, 20.24], [3.44, 5.13, 20.14], [6.86, 7.61, 18.34], [4.78, 7.15, 18.46], [2.07, 7.14, 18.47], [6.86, 14.42, 29.24], [5.01, 14.43, 29.52], [1.84, 14.42, 29.52], [3.43, 14.42, 28.19], [3.42, 1.95, 28.17], [3.44, 12.4, 28.17], [6.86, 14.42, 26.82], [4.94, 14.43, 26.86], [1.92, 14.41, 26.86], [3.43, 14.42, 25.64], [3.41, 1.99, 25.48], [3.45, 12.37, 25.48], [6.86, 14.43, 24.07], [4.92, 14.46, 24.07], [1.93, 14.38, 24.07], [3.43, 14.41, 22.71], [3.4, 1.97, 22.72], [3.45, 12.39, 22.8], [6.86, 14.3, 21.55], [4.95, 14.42, 21.42], [1.9, 14.37, 21.42], [3.43, 14.11, 20.25], [3.43, 2.17, 19.82], [3.44, 12.34, 20.25], [6.86, 14.43, 18.76], [4.79, 0.08, 18.81], [2.06, 0.08, 18.82], [3.43, 10.8, 29.24], [1.58, 10.81, 29.52], [5.27, 10.8, 29.52], [6.86, 10.8, 28.19], [6.85, 12.82, 28.17], [0.0, 8.78, 28.17], [3.43, 10.8, 26.82], [1.51, 10.81, 26.86], [5.35, 10.79, 26.86], [6.86, 10.8, 25.64], [6.84, 12.85, 25.48], [0.02, 8.75, 25.48], [3.43, 10.8, 24.07], [1.49, 10.84, 24.07], [5.36, 10.76, 24.07], [6.86, 10.77, 22.68], [6.83, 12.81, 22.78], [0.02, 8.8, 22.79], [3.43, 10.75, 21.62], [1.53, 10.8, 21.41], [5.33, 10.76, 21.41], [6.86, 10.74, 20.18], [6.85, 12.84, 20.15], [0.01, 8.75, 20.14], [3.43, 10.17, 18.64], [1.47, 10.54, 18.73], [5.38, 10.54, 18.73], [3.43, 3.56, 29.24], [1.58, 3.56, 29.52], [5.27, 3.55, 29.52], [6.86, 3.56, 28.19], [6.85, 5.57, 28.17], [0.0, 1.54, 28.17], [3.43, 3.56, 26.82], [1.51, 3.57, 26.86], [5.35, 3.54, 26.86], [6.86, 3.55, 25.64], [6.84, 5.61, 25.48], [0.02, 1.51, 25.48], [3.43, 3.56, 24.07], [1.49, 3.6, 24.07], [5.36, 3.52, 24.07], [6.86, 3.57, 22.63], [6.84, 5.61, 22.77], [0.02, 1.55, 22.65], [3.43, 3.6, 21.58], [1.52, 3.68, 21.33], [5.33, 3.65, 21.33], [6.86, 3.97, 20.12], [6.85, 5.85, 20.09], [6.86, 1.93, 19.56], [3.43, 4.06, 18.42], [1.39, 4.07, 18.56], [5.47, 4.07, 18.55]], "largest_force_eV_per_A": 0.078}, "notes_on_the_results": {"warnings": ["The joined cell has rearranged, moving an atom of Ti in Ti₂Se by 1.4 Å, and another search could end elsewhere."]}, "run_times": ["structure search with the learned potential PET-MAD and D3 (180 atoms): 426 s on 16 vCPUs (Intel Xeon).", "r²SCAN+rVV10 relaxation of a slab in our DFT code, 3 runs (72 to 180 atoms): 102 to 534 s each on 16 vCPUs (AMD EPYC).", "r²SCAN+rVV10 single point of a slab in our DFT code, 3 runs (72 to 180 atoms): 66 to 480 s each on 16 vCPUs (AMD EPYC)."]}